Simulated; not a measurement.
{"formula": "Sc3MgZn4", "space_group": "I4/mmm", "property": "electric field gradients and quadrupole couplings", "method": {"name": "r²SCAN", "program": "dft", "known_error": "In our tests on 74 crystals, 83 quadrupole couplings of various elements lay typically 10% from the measured ones, and within 25% four times in five, though small ones can be far off."}, "notes": ["The gradients are for atoms at rest. Vzz is the tensor's principal value of largest size. A coupling is the size of eQVzz/h, for the isotope's tabulated quadrupole moment Q (Stone, IAEA, INDC(NDS)-0833, 2021). A site's number counts its element's sites in the structure's order."], "caution": "Some of these results are doubtful; see the notes after them.", "structure": {"cell": {"a": 4.629, "c": 13.407}, "sites": [["Sc", "2a", 0, 0, 0], ["Sc", "4e", 0, 0, 0.2572], ["Mg", "2b", 0, 0, 0.5], ["Zn", "8g", 0, 0.5, 0.1213]], "relaxed_in": "r²SCAN", "starting_structure": "a guess, made by putting other elements into another crystal's structure, and relaxing or resizing it with learned potentials"}, "values": {"sites": {"Sc1": {"Vzz_1e21_V_per_m2": -0.77, "asymmetry": 0.0, "Vzz_axis": "along c", "isotope": "45Sc", "quadrupole_coupling_size_MHz": 4.11, "highest_NQR_line_MHz": 0.88}, "Sc2": {"Vzz_1e21_V_per_m2": -0.34, "asymmetry": 0.0, "Vzz_axis": "along c", "isotope": "45Sc", "quadrupole_coupling_size_MHz": 1.83, "highest_NQR_line_MHz": 0.391}, "Mg": {"Vzz_1e21_V_per_m2": 0.23, "asymmetry": 0.0, "isotope": "25Mg", "quadrupole_coupling_size_MHz": 1.12, "highest_NQR_line_MHz": 0.336}, "Zn": {"Vzz_1e21_V_per_m2": 1.61, "asymmetry": 0.23, "isotope": "67Zn", "quadrupole_coupling_size_MHz": 4.76, "highest_NQR_line_MHz": 1.41}}}, "ground_state": {"method": "r²SCAN", "program": "dft", "energy_above_hull_meV_per_atom": 0, "magnetic_order": "none"}, "notes_on_the_results": {"notes": ["At Mg and Zn, a coarser mesh of k-points may change the gradient by up to a quarter, or by 0.04 × 10²¹ V/m² where it is small."]}, "run_times": {"this_property": ["r²SCAN single point with electric field gradients (8 atoms, 2,700 k-points): 12 s on 16 vCPUs (AMD EPYC).", "r²SCAN single point with electric field gradients (8 atoms, 1,600 k-points): 24 s on 4 vCPUs (AMD EPYC).", "Together these used 4.8 vCPU-minutes."]}}